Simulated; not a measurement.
{"formula": "PtAgAu2", "space_group": "P4/mmm", "property": "optical response and colour of a metal", "method": {"name": "r²SCAN", "program": "dft", "known_error": "In our tests on 21 metals, its reflectance near 633 nm missed the measured one by 4 percentage points in the median, but by 19 to 28 in copper, TiN and AuAl₂, and in an earlier test by 38 in VN."}, "notes": ["The spectrum is that of independent particles, without local fields or spin–orbit coupling. The free electrons' damping isn't calculated, but taken as 0.1 eV. The transitions between bands are smeared by 0.1 eV, and their lifetimes, which would smooth peaks and dips, are left out.", "A reflectance is a flat surface's at normal incidence, and the colour is that of its mirror reflection in daylight. They and ε are means over polarisations. The film is free-standing and has that mean ε, and the sunlight is AM1.5G. The sphere is far smaller than the wavelength, and a value for a range is a mean over photon energy.", "r²SCAN puts the filled d bands of Ag and Au too high, so any transitions from them begin too low, in a true metal by some tenths of an eV.", "The lowest plasmon is taken as the first energy at which ε₁ rises through zero with an ε₂ under 2, or under 5 if that zero is sharp. The strongest peak of energy loss can lie far higher. Over 8 eV ε₁ often grazes zero, so the plasmon can be many eV wide, and another zero could have counted. Its energy hasn't been tested against measurement."], "values": {"unscreened_plasma_energy_of_free_electrons_eV": 7.18, "least_unscreened_plasma_energy_over_polarisations_eV": 6.59, "polarisation_of_plasmon_and_onset": "across c", "lowest_plasmon_eV": 23.0, "interband_onset_eV": null, "reflectance_percent": {"450 nm": 56, "550 nm": 61, "633 nm": 63, "650 nm": 63}, "permittivity_at_633_nm": {"ε1": -9.0, "ε2": 16}, "interband_ε2": {"0.5 eV": 27, "0.75 eV": 19, "1 eV": 18, "1.25 eV": 18, "1.5 eV": 17, "2 eV": 15, "3 eV": 8.8, "5 eV": 5.5}, "plasmonic_quality_−ε1/ε2_at_633_nm": 0.55, "colour_CIELAB": {"L*": 82, "a*": 0, "b*": 5, "C*": 5}, "sunlight_absorbed_by_an_opaque_piece_percent": 31, "daylight_through_a_10_nm_film_percent": 29, "width_of_hyperbolic_range_eV": 0.0, "absorption_of_a_small_sphere_in_water_um2_per_um3": {"400 to 700 nm": 22, "700 to 1350 nm": 4.9}, "mean_interband_ε2_from_800_to_2500_nm": 18}, "structure": {"cell": {"a": 2.852, "c": 8.255}, "sites": [["Pt", "1a", 0, 0, 0], ["Ag", "1b", 0, 0, 0.5], ["Au", "2h", 0.5, 0.5, 0.2451]], "relaxed_in": "r²SCAN", "starting_structure": "a calculated one from the Alexandria database"}, "ground_state": {"method": "r²SCAN", "program": "dft", "energy_above_hull_meV_per_atom": 38, "magnetic_order": "none"}, "notes_on_the_results": {"notes": ["The free electrons' plasma energy is 7.18 eV (7.5 across c and 6.6 along c). The plasmon is given for light polarised across c, where the crystal conducts best. That polarisation's ε₁ first rises through zero at 6.47 eV, but with an ε₂ of 4.1 that is too damped to count as a plasmon. With such a loss a zero counts only if its width is under a fifth of its energy, and this one's width is more than that energy. The lowest zero that is sharp, or has little loss, is the plasmon at 23.00 eV.", "For light polarised across c, the ε₂ of the transitions between bands is already over 1 at 0.3 eV, the lowest energy that is looked at, so no onset is given. A clear window, in which it stays under 1 just above the plasmon, is looked for only where the plasmon lies under 5 eV.", "At 633 nm, depending on the polarisation, it reflects 65% across c and 58% along c, a contrast of 8 points by the unrounded values.", "The absorption of a small sphere of it in water has no strong, clear peak between 0.5 and 5 eV, but rises to 74 μm² per μm³ by 5 eV. The sphere's plasmon needs ε₁ near −3.5 and a small ε₂.", "From 5.64 eV to 6.47 eV, ε₁ is negative for one polarisation and positive for another. But to count as hyperbolic it has to be larger in size than ε₂ in both, and no such range is 0.05 eV wide. Within that stretch it comes nearest at 5.87 eV, where ε is −0.14 + 4.5i across c and 0.14 + 4.4i along c."]}, "run_times": {"this_property": ["r²SCAN single point with independent-particle optics (4 atoms, 864 k-points, 432-point k-mesh for the optics, 66 bands, k·p interpolation between the k-points): 66 s on 4 vCPUs (Intel Xeon)."]}}